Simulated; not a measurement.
{"formula": "Rh3IrSn4", "space_group": "Pm", "property": "electric field gradients and quadrupole couplings", "method": {"name": "r²SCAN", "program": "dft", "known_error": "These runs use's own PAW data, which differ from the ground state's."}, "notes": ["The gradients are for atoms at rest. Vzz is the tensor's principal value of largest size. A coupling is the size of eQVzz/h, for the isotope's tabulated quadrupole moment Q (Stone, IAEA, INDC(NDS)-0833, 2021). A site's number counts its element's sites in the structure's order.", "Spin–orbit coupling is left out, which can move the gradients at and beside Ir and Sn. In our tests it moved some heavy elements' by next to nothing, and Bi's in Bi₂Se₃ by over half."], "structure": {"cell": {"a": 5.781, "b": 3.927, "c": 6.665, "beta": 89.98}, "sites": [["Rh", "1a", 0, 0, 0], ["Rh", "1a", 0.4997, 0, 0.0529], ["Rh", "1b", 0.5125, 0.5, 0.5008], ["Ir", "1b", 0.0128, 0.5, 0.5517], ["Sn", "1a", 0.2896, 0, 0.6909], ["Sn", "1a", 0.7909, 0, 0.3615], ["Sn", "1b", 0.2221, 0.5, 0.1888], ["Sn", "1b", 0.7229, 0.5, 0.8639]], "relaxed_in": "r²SCAN", "starting_structure": "a guess, made by putting other elements into another crystal's structure, and relaxing or resizing it with learned potentials"}, "values": {"sites": {"Rh1": {"Vzz_1e21_V_per_m2": -9.85, "asymmetry": 0.21}, "Rh2": {"Vzz_1e21_V_per_m2": -9.39, "asymmetry": 0.18}, "Rh3": {"Vzz_1e21_V_per_m2": -9.83, "asymmetry": 0.2}, "Ir": {"Vzz_1e21_V_per_m2": -25.5, "asymmetry": 0.15, "Vzz_axis": "along a (towards a neighbouring Rh)", "isotope": "191Ir", "quadrupole_coupling_size_MHz": 502, "highest_NQR_line_MHz": 252}, "Sn1": {"Vzz_1e21_V_per_m2": 5.61, "asymmetry": 0.2}, "Sn2": {"Vzz_1e21_V_per_m2": 8.32, "asymmetry": 0.32}, "Sn3": {"Vzz_1e21_V_per_m2": 5.79, "asymmetry": 0.12}, "Sn4": {"Vzz_1e21_V_per_m2": 7.96, "asymmetry": 0.49}}}, "ground_state": {"method": "r²SCAN", "program": "dft", "energy_above_hull_meV_per_atom": 1, "magnetic_order": "none"}, "notes_on_the_results": {"notes": ["By Löwdin's projections in the DFT code, Ir's d orbitals hold 8.24 electrons, and dxy + dx²−y² − (dxz + dyz)/2 − dz² is +0.12, with z along the axis of Vzz. These counts move charge from anions to cations, so they compare only between sites with like neighbours, and to about 0.03 electron. A positive imbalance makes Vzz more positive, but uneven p orbitals, which aren't counted, often outweigh it.", "The gradient at Ir is less sure than the known error says.", "At Rh1, Rh2, Rh3, Sn1, Sn2, Sn3 and Sn4, a coarser mesh of k-points may change the gradient by up to a quarter, or by 0.04 × 10²¹ V/m² where it is small."]}, "run_times": {"this_property": ["r²SCAN single point with electric field gradients (8 atoms, 2,548 k-points): 63 s on 16 vCPUs (Intel Xeon).", "r²SCAN single point with electric field gradients on a coarser k-mesh as a check (8 atoms, 1,200 k-points): 2.2 min on 4 vCPUs (Intel Xeon).", "r²SCAN single point (8 atoms, 600 k-points): 24 s on 16 vCPUs (AMD EPYC).", "Together these used 32 vCPU-minutes."]}}